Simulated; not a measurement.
{"formula": "Na3SF", "space_group": "Pnma", "property": "band gap", "method": {"name": "HSE06, without phonons or spin–orbit coupling, but for the values that name the coupling", "program": "dft", "known_error": "In our tests on 150 semiconductors to which it gave 1 to 4 eV, HSE06 missed the measured gap by 0.3 eV on average, and was up to about 1 eV too narrow in ionic ones."}, "notes": ["Coordinates of k are in the reciprocal axes of the conventional cell."], "structure": {"cell": {"a": 6.334, "b": 8.808, "c": 6.204}, "sites": [["Na", "4c", 0.0161, 0.25, 0.0623], ["Na", "8d", 0.2078, 0.0339, 0.7067], ["S", "4c", 0.4577, 0.25, 0.9931], ["F", "4a", 0, 0, 0]], "relaxed_in": "r²SCAN", "starting_structure": "a calculated one from the Open Quantum Materials Database"}, "values": {"band_gap_eV": 3.65, "gap_type": "indirect", "valence_top_at": "zone-boundary point k = (0.5, 0, 0.5)", "conduction_bottom_at": "Γ", "least_direct_gap_eV": 3.7, "least_direct_gap_at": "Γ", "band_gap_with_spin_orbit_eV": 3.65}, "ground_state": {"method": "r²SCAN", "program": "dft", "energy_above_hull_meV_per_atom": 38, "band_gap_eV": 3.23, "magnetic_order": "none"}, "notes_on_the_results": {"notes": ["Spin–orbit coupling doesn't change the gap in r²SCAN on this structure, and so is taken not to change HSE06's."]}, "run_times": {"this_property": ["HSE06 single point with band energies (20 atoms, 3×3×3 k-mesh, bands at 5 k-points): 26 s on 16 vCPUs (Intel Xeon).", "r²SCAN+SOC single point with band energies (20 atoms, 36 k-points, with a search for the band edges over many further k-points): 24 s on 16 vCPUs (Intel Xeon).", "Together these used 13 vCPU-minutes.", "Of these, the runs added for a study of the band edges with spin–orbit coupling (methods run: r²SCAN+SOC) used 6.4 vCPU-minutes.", "A calculation may also rest on runs that weren't added for it."]}}